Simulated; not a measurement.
{"material": "amorphous Al₈₇Y₈Hf₅ oxide", "family": "amorphous high-κ oxides", "design": {"base": "Al", "second": "Y", "second_percent": 8, "third": "Hf", "third_percent": 5, "fourth": null, "fourth_percent": 0, "nitrogen": 0}, "nominal_atomic_percent": {"Al": 34.46, "Hf": 1.98, "O": 60.4, "Y": 3.17}, "method": "One cell of this glass, which learned potentials quenched from the melt and DFT then relaxed. One cell's values scatter about the glass's. Springs kept the hot anions from pairing. So fast a quench leaves more disorder than a real glass has, and the composition may really crystallise or unmix. VASP then calculated the cells in r²SCAN+rVV10 at one k-point, without spin. A cell counts as relaxed if no force is over 0.15 eV/Å. A learned potential proposes how the ions follow a strain or a field, and directions in which it slides are pinned. That can leave one cell's modulus a fifth too high. The moduli are Voigt's averages, an upper bound. Neighbours are counted within 1.32 times the cation's usual distance to its three nearest anions, and their means are over the cations. The mean bond length averages each kind of bond's median. The formation energy is from the elements' crystals and molecules, whose runs had their own cutoff and k-meshes, with no correction. The electrons' responses are plain r²SCAN's. The spectrum is of independent electrons on a finer mesh, with the empty bands raised by HSE06's shift. Tauc's line is fitted where α is 30,000 to 200,000 per cm, and no gap is given where it ends well below the cells' lowest transitions. The index is at 633 nm, from ε∞ in a finite field, with that spectrum's dispersion.", "check_against_measurements": {"summary": "Against measurements on dense films and bulk glasses of oxides and oxynitrides, this method's mean error, and its root-mean-square error in a change, were: density 1% low and 5% (45 cases); Young's modulus 18% low and 21% (29 cases); index 1% high and 3% (34 cases); dielectric constant κ 3% low and 37% (76 cases); Tauc gap 13% low and 23% (31 cases, and 1 with no value). Over amorphous materials of all sorts, they were 1% high and 2% for 50 bond lengths, and 1% high and 13% for 53 coordination numbers. No formation energy or thermal conductivity was compared.", "properties": {"density": {"bar": "met", "least_change_taken_as_resolved": "12%"}, "Young's modulus": {"bar": "missed, with an error in a change of 21% (23% among films), against a bar of 11% and 64% for predicting no change", "least_change_taken_as_resolved": "26%"}, "refractive index": {"bar": "missed, with an error in a change of 4.1% among films, against a bar of 3.5% and 19% for predicting no change", "least_change_taken_as_resolved": "7%"}, "dielectric constant κ": {"bar": "missed, with an error in a change of 37% (45% among films), against a bar of 15% and 90% for predicting no change", "least_change_taken_as_resolved": "57%"}, "Tauc gap": {"bar": "missed, with an error in a change of 23%, against a bar of 9% and 39% for predicting no change", "least_change_taken_as_resolved": "26%"}, "mean bond length": {"bar": "missed, with an error in a change of 2.7% among films, against a bar of 2% and 22% for predicting no change", "least_change_taken_as_resolved": "4%"}, "mean coordination number": {"bar": "missed, with an error in a change of 13% (15% among films), against a bar of 10% and 69% for predicting no change", "least_change_taken_as_resolved": "17%"}}}, "atoms_in_the_cell": {"Al": 35, "Hf": 2, "O": 61, "Y": 3}, "density_g_per_cm3": 3.692, "youngs_modulus_gpa": 131.674, "mean_coordination": 4.725, "mean_bond_length_angstrom": 1.881, "formation_energy_ev_per_atom": -3.278, "static_dielectric_constant": 9.769, "refractive_index": 1.721, "tauc_gap_ev": 5.716, "bulk_modulus_gpa": 92.381, "shear_modulus_gpa": 52.15, "electronic_dielectric_constant": 2.911, "hse06_gap_between_levels_at_gamma_ev": 5.436, "failures": [], "structure_from_the_learned_potential": {"cubic_cell_side_angstrom": 10.462, "positions_angstrom": {"Al": [[9.773, 5.701, 2.773], [1.322, 3.447, 6.228], [0.499, 7.31, 8.008], [1.106, 5.798, 4.545], [6.22, 8.169, 10.347], [3.56, 1.897, 1.623], [5.774, 3.149, 10.341], [3.736, 5.193, 6.082], [7.718, 8.476, 7.043], [6.355, 3.779, 6.594], [0.885, 7.574, 0.601], [0.707, 2.274, 0.822], [7.943, 1.701, 8.403], [8.989, 1.614, 2.305], [3.32, 9.316, 0.758], [3.214, 7.719, 8.376], [0.084, 2.51, 8.68], [2.42, 0.359, 9.24], [1.456, 1.021, 3.9], [7.328, 5.391, 1.539], [6.96, 0.375, 0.201], [4.456, 6.631, 0.848], [5.035, 5.489, 8.719], [2.493, 4.514, 2.342], [9.398, 10.021, 4.669], [8.833, 9.037, 9.609], [6.52, 2.779, 2.733], [8.805, 8.257, 1.912], [8.968, 3.812, 0.015], [5.151, 10.041, 8.103], [8.857, 5.714, 6.06], [10.399, 10.215, 7.297], [3.973, 2.668, 4.447], [2.974, 1.042, 6.73], [1.077, 8.461, 3.155]], "Hf": [[8.715, 2.429, 5.378], [6.024, 0.098, 5.019]], "O": [[4.654, 3.644, 5.989], [1.744, 9.764, 4.187], [4.577, 7.039, 9.525], [7.661, 4.423, 5.569], [0.373, 3.784, 10.124], [5.639, 1.989, 4.104], [7.53, 8.098, 8.811], [2.736, 9.065, 9.544], [4.365, 8.633, 7.416], [7.943, 0.491, 4.553], [6.356, 4.904, 7.88], [8.048, 6.822, 2.643], [7.156, 2.182, 6.791], [4.489, 4.2, 9.79], [9.873, 6.169, 7.38], [7.188, 4.036, 0.335], [8.858, 3.182, 8.811], [7.615, 7.084, 5.992], [3.887, 0.916, 8.255], [5.656, 9.794, 9.793], [1.938, 7.744, 7.109], [3.004, 5.754, 1.181], [1.349, 6.736, 9.554], [0.992, 1.304, 9.778], [10.14, 3.659, 5.854], [7.498, 9.057, 0.877], [9.102, 5.046, 1.304], [2.03, 4.948, 5.74], [4.616, 8.311, 1.299], [1.639, 0.174, 7.443], [8.349, 2.818, 3.423], [9.77, 8.317, 0.405], [6.589, 9.926, 6.946], [4.125, 0.277, 5.682], [1.917, 7.262, 4.166], [0.916, 4.762, 3.074], [8.331, 0.248, 9.475], [6.233, 6.495, 0.695], [10.225, 8.897, 8.48], [1.871, 8.731, 1.545], [10.376, 1.022, 4.946], [5.624, 8.809, 4.317], [0.224, 7.08, 2.19], [9.619, 1.327, 7.501], [7.3, 1.16, 1.81], [3.518, 5.667, 7.806], [5.161, 2.557, 1.445], [3.597, 4.126, 3.578], [2.319, 3.116, 1.168], [4.478, 6.498, 5.27], [9.377, 2.277, 0.78], [6.451, 4.636, 2.876], [3.095, 1.504, 3.249], [9.262, 9.261, 6.242], [0.405, 1.397, 2.441], [2.344, 2.179, 5.477], [6.457, 1.785, 9.498], [3.251, 0.586, 0.524], [9.804, 6.004, 4.56], [1.57, 3.156, 7.907], [9.708, 9.165, 3.185]], "Y": [[3.387, 8.474, 5.361], [6.373, 6.586, 4.279], [2.277, 4.623, 9.572]]}}, "structure_relaxed_by_dft": {"cubic_cell_side_angstrom": 10.459, "positions_angstrom": {"Al": [[9.769, 5.702, 2.769], [1.312, 3.439, 6.22], [0.493, 7.302, 8.014], [1.104, 5.794, 4.55], [6.217, 8.16, 10.33], [3.56, 1.899, 1.62], [5.775, 3.147, 10.339], [3.73, 5.192, 6.084], [7.722, 8.469, 7.045], [6.344, 3.771, 6.595], [0.894, 7.583, 0.611], [0.701, 2.275, 0.814], [7.935, 1.69, 8.392], [8.991, 1.608, 2.298], [3.322, 9.321, 0.762], [3.217, 7.715, 8.372], [0.078, 2.506, 8.667], [2.412, 0.351, 9.234], [1.459, 1.026, 3.891], [7.33, 5.391, 1.538], [6.95, 0.374, 0.196], [4.457, 6.633, 0.858], [5.038, 5.497, 8.722], [2.493, 4.513, 2.339], [9.414, 10.032, 4.669], [8.818, 9.032, 9.625], [6.524, 2.778, 2.735], [8.811, 8.255, 1.913], [8.966, 3.821, 10.457], [5.153, 10.046, 8.098], [8.857, 5.694, 6.065], [10.393, 10.2, 7.311], [3.976, 2.657, 4.446], [2.965, 1.052, 6.73], [1.076, 8.461, 3.162]], "Hf": [[8.707, 2.427, 5.376], [6.025, 0.1, 5.018]], "O": [[4.64, 3.635, 5.996], [1.725, 9.766, 4.203], [4.583, 7.049, 9.528], [7.647, 4.414, 5.565], [0.373, 3.78, 10.109], [5.646, 1.993, 4.106], [7.523, 8.085, 8.814], [2.73, 9.056, 9.546], [4.366, 8.635, 7.415], [7.946, 0.494, 4.572], [6.35, 4.912, 7.866], [8.056, 6.815, 2.641], [7.141, 2.173, 6.786], [4.493, 4.205, 9.793], [9.869, 6.147, 7.393], [7.188, 4.036, 0.333], [8.848, 3.176, 8.798], [7.621, 7.075, 5.995], [3.879, 0.91, 8.255], [5.655, 9.79, 9.788], [1.93, 7.737, 7.115], [2.999, 5.76, 1.185], [1.336, 6.731, 9.565], [0.985, 1.298, 9.768], [10.124, 3.671, 5.868], [7.507, 9.046, 0.858], [9.107, 5.058, 1.287], [2.029, 4.938, 5.739], [4.623, 8.317, 1.297], [1.635, 0.168, 7.439], [8.35, 2.812, 3.418], [9.786, 8.344, 0.416], [6.595, 9.922, 6.949], [4.134, 0.299, 5.692], [1.912, 7.261, 4.178], [0.916, 4.761, 3.072], [8.326, 0.247, 9.467], [6.233, 6.492, 0.699], [10.203, 8.881, 8.481], [1.882, 8.735, 1.562], [10.371, 1.057, 4.919], [5.637, 8.803, 4.318], [0.225, 7.083, 2.195], [9.613, 1.322, 7.488], [7.302, 1.15, 1.805], [3.521, 5.686, 7.805], [5.164, 2.552, 1.444], [3.599, 4.109, 3.566], [2.319, 3.118, 1.161], [4.473, 6.493, 5.262], [9.368, 2.29, 0.777], [6.459, 4.628, 2.874], [3.104, 1.49, 3.244], [9.265, 9.263, 6.236], [0.414, 1.402, 2.425], [2.337, 2.178, 5.465], [6.453, 1.785, 9.491], [3.248, 0.592, 0.516], [9.799, 5.998, 4.562], [1.576, 3.141, 7.897], [9.707, 9.168, 3.185]], "Y": [[3.384, 8.474, 5.367], [6.373, 6.569, 4.283], [2.271, 4.622, 9.563]]}}, "run_times": ["melt and quench on the learned potential PET-MAD-S 1.6 (with VASP's single points, to correct its pressure), 6 runs (101 atoms): 5,265 to 5,529 s each on 4 vCPUs (AMD EPYC).", "r²SCAN+rVV10 relaxation in VASP, 6 runs (101 atoms): 196 to 526 s each on 16 vCPUs (AMD EPYC, Intel Xeon).", "r²SCAN response to a field in VASP, 4 runs (101 atoms): 630 to 1,263 s each on 16 vCPUs (AMD EPYC, Intel Xeon).", "r²SCAN+rVV10 force constants in VASP, 4 runs (101 atoms): 474 to 928 s each on 16 vCPUs (AMD EPYC, Intel Xeon).", "r²SCAN+rVV10 elastic constants in VASP, 6 runs (101 atoms): 639 to 955 s each on 16 vCPUs (AMD EPYC).", "HSE06 levels in VASP, 4 runs (101 atoms): 120 to 206 s each on 16 vCPUs (AMD EPYC, Intel Xeon).", "r²SCAN optical spectrum in VASP, 4 runs (101 atoms): 358 to 676 s each on 16 vCPUs (AMD EPYC, Intel Xeon)."]}